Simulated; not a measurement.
{"formula": "Sr2TiO3F2", "space_group": "P4/nmm", "property": "lattice thermal conductivity", "of": {"temperature_K": 300}, "method": {"name": "the phonons' Boltzmann equation with three-phonon, four-phonon and isotope scattering, and wave-like tunnelling between branches, on forces from r²SCAN", "program": "The DFT code, phono3py 4.13 and FourPhonon 1.3, with our own scripts for the force constants", "known_error": "In our test of r²SCAN near 300 K on 7 crystals with such strongly damped phonons, it was typically a factor of 1.4 from the measured value, and mostly too low."}, "notes": ["The crystal is taken as perfectly ordered, and any mixing of its elements on one kind of site, as in a solid solution, would usually lower the conductivity, and greatly if their masses differ widely.", "The conductivity is a mean over directions, for the perfect lattice as it is at 0 K, whether or not that survives to this temperature.", "The force constants were fitted to the forces in 68 randomly displaced supercells, with Born charges found by perturbation theory with r²SCAN.", "The strongest bonds set the cubic forces' share, which says little of a loosely held atom.", "The carriers' medians are weighted by the heat that each mode carries, and that of the free path needn't be the product of the other two. These medians follow whichever modes still carry the heat, so more scattering can raise them.", "The carriers' speed along a direction is only its part that way, and the figures that name no direction are of the mean.", "Branches are counted from the lowest at each wavevector.", "The phonons' mesh has 507 wavevectors, and a listed mode's share of the heat is that of all its equivalent wavevectors together. The modes nearest Γ also stand for the longer waves that the mesh misses, so their shares, and those of the lowest frequencies, depend on the mesh.", "Tunnelling between branches is in the conductivity, and is left out of the shares of the heat and of the medians.", "The grains' walls are taken to scatter every phonon. The values by axis within one grain have the bulk crystal's tunnelling.", "An element's sites are numbered in the order in which the structure lists them.", "Wavevectors q are in the reciprocal axes of the conventional cell.", "The remaining notes are on the crystal's structure and ground state.", "The gap in r²SCAN is typically 20 to 30% too narrow, by our tests."], "caution": "Some of these results are doubtful; see the notes after them.", "values": {"conductivity_W_per_m_K": 3.4, "conductivity_by_axis_W_per_m_K": {"a": 4.3, "b": 4.3, "c": 1.5}, "isotopically_pure_conductivity_W_per_m_K": 3.4, "conductivity_in_100_nm_grains_W_per_m_K": 2.8, "conductivity_by_axis_within_one_100_nm_grain_W_per_m_K": {"a": 3.7, "b": 3.7, "c": 1.1}, "frequency_below_which_heat_is_carried_in_100_nm_grains_cm-1": {"50%": 110, "90%": 419}, "percent_of_heat_by_the_lowest_three_branches_in_100_nm_grains": 34, "lattice_thermal_diffusivity_mm2_per_s": 1.4, "isochoric_heat_capacity_MJ_per_m3_K": 2.45, "heat_carriers": {"median_free_path_nm": 5.0, "median_speed_km_per_s": 2.8, "median_lifetime_ps": 2.3, "percent_of_heat_capacity_that_carries_half_the_heat": 3.0}, "heat_carriers_along_the_best_direction": {"median_speed_km_per_s": 2.3, "median_lifetime_ps": 1.7, "percent_of_heat_capacity_that_carries_half_the_heat": 2.4}, "heat_carriers_along_the_worst_direction": {"median_speed_km_per_s": 2.7, "median_lifetime_ps": 12, "percent_of_heat_capacity_that_carries_half_the_heat": 0.12}, "frequency_below_which_heat_is_carried_cm-1": {"50%": 82, "90%": 396}, "percent_of_heat_by_frequency_cm-1": {"0 to 50": 34, "50 to 100": 21, "100 to 150": 7, "150 to 200": 4, "200 to 250": 2, "250 to 300": 6, "300 to 350": 7, "350 to 400": 9, "400 to 450": 4, "450 to 500": 2, "over 500": 4}, "percent_of_heat_by_branch": {"1": 16, "2": 11, "3": 16, "4": 4, "5": 6, "6": 2, "7 to 48": 45}, "modes_that_carry_the_most_heat": [{"branch": 3, "at": "q = (1/13, 0, 0)", "equivalent_wavevectors": 4, "frequency_cm-1": 41, "speed_km_per_s": 5.6, "lifetime_ps": 19, "percent_of_heat": 5.4}, {"branch": 1, "at": "q = (1/13, 0, 1/3)", "equivalent_wavevectors": 8, "frequency_cm-1": 24, "speed_km_per_s": 2.7, "lifetime_ps": 42, "percent_of_heat": 5.0}, {"branch": 3, "at": "q = (0, 0, 1/3)", "equivalent_wavevectors": 2, "frequency_cm-1": 33, "speed_km_per_s": 4.7, "lifetime_ps": 26, "percent_of_heat": 3.0}, {"branch": 5, "at": "q = (1/13, 0, 1/3)", "equivalent_wavevectors": 8, "frequency_cm-1": 55, "speed_km_per_s": 5.1, "lifetime_ps": 6.4, "percent_of_heat": 2.7}, {"branch": 1, "at": "q = (1/13, 0, 0)", "equivalent_wavevectors": 4, "frequency_cm-1": 22, "speed_km_per_s": 3.3, "lifetime_ps": 25, "percent_of_heat": 2.5}, {"branch": 1, "at": "q = (1/13, 1/13, 1/3)", "equivalent_wavevectors": 8, "frequency_cm-1": 31, "speed_km_per_s": 2.6, "lifetime_ps": 17, "percent_of_heat": 1.6}, {"branch": 2, "at": "q = (1/13, 0, 0)", "equivalent_wavevectors": 4, "frequency_cm-1": 25, "speed_km_per_s": 3.4, "lifetime_ps": 15, "percent_of_heat": 1.6}, {"branch": 2, "at": "q = (1/13, 1/13, 0)", "equivalent_wavevectors": 4, "frequency_cm-1": 32, "speed_km_per_s": 3.1, "lifetime_ps": 20, "percent_of_heat": 1.5}], "heat_capacity_weighted_anharmonic_linewidth_percent_of_frequency": 4.4, "cubic_forces_at_classical_thermal_displacements_percent_of_harmonic": 16, "four_phonon_percent_of_heat_carrying_phonons_scattering": 14, "tunnelling_percent_of_conductivity": 14}, "structure": {"origin_choice": 2, "cell": {"a": 3.778, "c": 15.694}, "sites": [["Sr", "2c", 0.25, 0.25, 0.0967], ["Sr", "2c", 0.25, 0.25, 0.3966], ["Ti", "2c", 0.25, 0.25, 0.7372], ["O", "2c", 0.25, 0.25, 0.8484], ["O", "4f", 0.75, 0.25, 0.2948], ["F", "2a", 0.75, 0.25, 0], ["F", "2c", 0.25, 0.25, 0.5566]], "relaxed_in": "r²SCAN", "starting_structure": "a calculated one from the Materials Cloud three-dimensional crystals database, as copied in the data set Massive Atomic Diversity"}, "ground_state": {"method": "r²SCAN", "program": "dft", "energy_above_hull_meV_per_atom": 75, "magnetic_order": "none"}, "notes_on_the_results": {"notes": ["The conductivity would be 17% higher without four-phonon scattering, and unchanged in the relaxation-time approximation.", "Our own correction for the longest sound waves, which phono3py's mesh samples poorly, gives 10% of the conductivity.", "Tunnelling isn't calculated again for the mean values without four-phonon scattering, with one isotope of each element and in grains, but is held at 0.46 W/(m K).", "By the fitted force constants, the lowest optical mode at Γ is 54 cm⁻¹, moving the atoms mostly perpendicular to c, with 54% of its kinetic energy on Sr (53% on Sr2), 23% on O (17% on O2) and 22% on Ti; and the lowest mode of the waves that double the cell, at Z, is 29 cm⁻¹, moving the atoms mostly perpendicular to c, with 67% of its kinetic energy on Sr (52% on Sr1 and 15% on Sr2), 12% on Ti, 11% on F (11% on F1) and 10% on O. Under 40 cm⁻¹ the fit can be off by tens of cm⁻¹, and can hide a weak instability.", "At 300 K its phonons are strongly damped. Heat then also shifts their frequencies, which is left out, and can change the value by a third or more.", "A separate calculation of its harmonic spectrum, by frozen waves, found no imaginary mode at its own wavevectors."]}, "run_times": {"this_property": ["Drawing of randomly displaced supercells: 2 s on 4 vCPUs (Intel Xeon).", "r²SCAN single point, 50 runs: from 9 s (64 atoms, 6 k-points) to 27 s (80 atoms, 2×2×2 k-mesh) on 16 vCPUs (AMD EPYC), summing to 11 min.", "r²SCAN single point, 22 runs: from 16 s (48 atoms, 6 k-points) to 25 s (64 atoms, 4 k-points) on 4 vCPUs (AMD EPYC), summing to 7.5 min.", "r²SCAN DFPT permittivity and Born charges with their ground state (16 atoms, 36 k-points, further k-points of its own for the field's response): 13 s on 16 vCPUs (AMD EPYC).", "phono3py and FourPhonon, phonon Boltzmann transport with three-phonon scattering and randomly sampled four-phonon processes, after a fit of force constants to given forces (16 atoms, 507 three-phonon q-points): 4.5 min on 16 vCPUs (AMD EPYC).", "Together these used 4.7 vCPU-hours."]}}